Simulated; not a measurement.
{"formula": "Sr4As3", "space_group": "I-43d", "property": "band gap", "method": {"name": "HSE06, without phonons or spin–orbit coupling", "program": "dft", "known_error": "In our tests HSE06 closed several narrow gaps, of up to 0.3 eV, and an optical one of 0.75 eV. A zero can also be false where the real crystal has a lower symmetry."}, "values": {"band_gap_eV": 0.0}, "structure": {"cell": {"a": 9.413}, "sites": [["Sr", "16c", 0.0703, 0.0703, 0.0703], ["As", "12a", 0.375, 0, 0.25]], "relaxed_in": "r²SCAN+rVV10", "starting_structure": "a calculated one from the Alexandria database"}, "ground_state": {"method": "r²SCAN+rVV10", "program": "dft", "energy_above_hull_meV_per_atom": 44, "band_gap_eV": 0.0, "magnetic_order": "none"}, "notes_on_the_results": {"notes": ["The remaining notes are on the crystal's structure and ground state.", "The crystal lies 44 meV per atom above another structure of this formula, a measured one (COD 8103902) in space group Pbam."]}, "run_times": {"this_property": ["HSE06 single point with band energies (14 atoms, 32 k-points, bands at 2 k-points): 28 s on 16 vCPUs (AMD EPYC)."]}}